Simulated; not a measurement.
{"material": "amorphous SiO₂/largely crystalline HfO₂ with an oxide layer of Tc", "family": "dipole layers between amorphous silica and largely crystalline hafnia", "design": {"dopant": "Tc", "codopant": null, "share": 50}, "added_cations_1e14_per_cm2": {"Tc": 7.26}, "method": "Learned potentials made this structure. NEP89 quenched the two films, and PET-MAD relaxed them, and then, with every mass set to 25 u, melted the middle of the stack at 5000 K, held it at 3200 K for 4.5 ps, cooled it to 1400 K in 9 ps and then to 100 K, and relaxed it. r²SCAN at 500 eV (PAW, Γ point, dipole correction) then relaxed it for up to 12 steps, towards 0.12 eV/Å. Atoms tagged 0 stayed where the potentials put them, and those tagged 2 moved as one body. The undoped stacks' and crystalline oxides' values were calculated beforehand in the DFT code, with the same PAW files. A threshold shift is the vacuum step of a blank, which is the same stack with a layer of HfO₂, less this stack's. In trials with Tc alone, no chain of bonds joined the silica to the hafnia in 8 of 11 cells. The shift of such a cell is that of two separate faces with the oxide between them, and not of a bonded gate stack.", "check_against_measurements": "This method missed its check: for six elements, differences between mean shifts were 0.32 V off, where 0.25 was allowed and predicting no change gives 0.44. That supports a large change's direction, and not its size. The other quantities are unchecked. No measured shift was compared for Tc.", "limits": "There is no silicon channel, gate metal or fixed charge, and the layer was put at the interface by hand. The potentials have no explicit long-range electrostatics. PET-MAD's energies favour large dipoles more than r²SCAN's do, so it probably exaggerates differences between layers. The slab's free faces can set its gap. The melt's height is fixed by an assumed volume for each oxide, which the added thickness mostly repeats.", "note": "This is one small glass. Its step scatters from glass to glass by 0.6 to 1.2 V, depending on the layer, so only the mean of many is a prediction. A state's shares are as the DFT code divides it among the atoms, and another division would give other shares.", "zero_of_the_shifts": "The blank only adds HfO₂ to HfO₂, which should shift nothing, yet its vacuum step lies 0.26 ± 0.05 V from that of the stack with no layer, for an unknown cause. So the zero of these shifts is unsure by about that much, and those from the blank were mostly more negative than the measured ones.", "r2SCAN": {"vacuum_step_hafnia_less_silica_eV": -1.493, "slab_gap_eV": 1.262, "highest_filled_state_shares": {"Si": 0.0, "O": 0.93, "Hf": 0.06, "Tc": 0.0}, "lowest_empty_state_shares": {"Si": 0.0, "O": 0.47, "Hf": 0.03, "Tc": 0.5}, "threshold_shift_V": -0.201, "largest_force_left_eV_per_angstrom": 0.211, "dopants": {"Tc": {"effective_coordination_number": 4.01, "oxygen_bond_angstrom": 1.728, "share_of_its_oxygens_on_Si": 0.17, "share_of_its_oxygens_on_Hf": 0.31}}, "Si_O_Si_bridges": 45, "oxygens_on_one_Si": 6, "O_O_bonds": 0}, "structure_from_the_learned_potentials": {"cell_angstrom": [10.5, 10.5, 32.0], "elements": "Si O O O O O Si O O O O O Si Si O Si O O O Si O O O Si O Si Si Si O O Si Si O Si Si Si O O O Si Si O Si O O Si O O O O O Si O Si O O O O Si O Si O Si O O O O O O O O O O O O O O O Hf Hf O O O O O Hf Hf Hf Hf O O O O O O O Hf O Hf Hf O Hf O Hf Hf O O O O O Hf O O O O O O Hf O O O Hf O O Hf Hf O Hf O O Hf O Hf Hf O Hf O O O O O O Hf Hf Tc O O O Tc O O Tc Tc O O O Tc O O O O O O Tc O O O Tc O O O O O Tc O O O O O O", "tags": "110111110011111110000100100001110110001000001000001010101010001011100111111222121221212111212211212222212221112112122112121111122212212211122211111111111111111111111111111111111111", "positions_angstrom": [[10.04, 1.443, 11.578], [0.722, 8.616, 12.57], [5.498, 1.942, 7.576], [5.429, 8.136, 11.746], [9.105, 2.407, 12.465], [3.682, 7.633, 9.795], [2.533, 6.666, 9.246], [1.397, 0.158, 21.305], [8.62, 5.064, 6.477], [3.021, 6.167, 7.783], [3.574, 1.414, 12.333], [7.167, 3.599, 10.131], [4.87, 8.569, 10.303], [6.037, 3.102, 11.166], [4.257, 5.873, 12.413], [7.899, 7.519, 14.042], [6.515, 5.972, 11.005], [2.45, 4.68, 5.574], [6.457, 4.384, 7.806], [3.416, 8.642, 6.038], [3.221, 0.674, 7.216], [8.274, 5.756, 9.046], [1.993, 8.897, 6.834], [6.089, 3.212, 6.754], [9.219, 7.906, 10.803], [8.752, 9.887, 7.099], [2.376, 6.126, 6.268], [6.188, 8.374, 7.589], [5.011, 3.895, 5.751], [3.583, 1.698, 9.655], [3.444, 4.779, 11.516], [4.277, 1.007, 10.946], [9.232, 0.253, 5.799], [7.748, 5.103, 10.419], [8.285, 3.753, 12.766], [0.744, 7.982, 7.36], [3.233, 3.182, 7.569], [9.786, 8.64, 7.271], [1.142, 7.48, 8.904], [7.53, 5.58, 7.593], [8.826, 3.444, 6.378], [0.48, 1.343, 7.417], [0.002, 1.269, 5.857], [3.533, 9.895, 5.007], [2.502, 5.462, 10.359], [3.462, 3.5, 5.97], [7.404, 2.807, 5.906], [4.726, 8.61, 6.971], [8.807, 0.345, 8.418], [3.287, 2.171, 5.063], [9.306, 7.04, 13.363], [3.953, 1.818, 8.118], [1.035, 1.582, 12.134], [2.821, 0.724, 5.61], [4.617, 3.838, 10.899], [9.991, 2.781, 5.45], [5.814, 1.512, 11.012], [9.069, 2.975, 7.92], [5.686, 6.627, 12.233], [6.768, 6.92, 7.17], [9.789, 1.638, 8.477], [0.836, 6.633, 6.43], [2.299, 2.272, 12.833], [7.237, 9.408, 6.925], [4.185, 9.972, 10.597], [10.158, 1.877, 10.019], [8.408, 4.211, 14.316], [3.229, 7.18, 5.357], [1.272, 0.677, 5.096], [8.771, 4.871, 11.671], [6.675, 3.459, 12.621], [6.055, 8.593, 9.19], [4.461, 4.628, 20.958], [7.193, 5.386, 19.653], [9.061, 1.828, 23.328], [10.147, 5.346, 26.944], [2.09, 5.351, 26.983], [7.658, 3.603, 25.175], [7.821, 8.819, 21.612], [0.942, 0.096, 26.563], [8.029, 9.027, 13.389], [10.185, 3.595, 24.986], [2.092, 8.845, 26.983], [3.786, 8.706, 23.301], [4.892, 5.357, 26.924], [10.408, 0.049, 22.888], [3.523, 8.85, 25.448], [0.058, 3.617, 22.9], [2.543, 5.421, 21.539], [6.631, 0.091, 21.347], [4.894, 1.857, 26.926], [1.073, 8.856, 23.059], [10.184, 7.097, 24.987], [4.933, 7.102, 24.966], [9.126, 0.019, 21.41], [6.28, 1.852, 23.142], [8.775, 5.353, 25.471], [1.096, 1.757, 23.076], [8.775, 1.853, 25.47], [0.943, 7.098, 26.565], [7.66, 7.105, 25.175], [6.183, 0.105, 26.558], [4.892, 8.854, 26.922], [2.54, 8.792, 21.632], [0.944, 3.597, 26.565], [2.404, 0.097, 25.165], [4.932, 3.6, 24.97], [3.891, 7.149, 21.198], [1.772, 3.504, 21.669], [3.799, 5.384, 23.285], [6.185, 3.604, 26.558], [10.192, 2.518, 16.008], [9.021, 7.066, 21.401], [7.332, 5.355, 26.988], [3.712, 2.126, 23.093], [2.407, 3.6, 25.168], [10.148, 8.853, 26.942], [5.427, 6.047, 19.772], [6.196, 0.125, 17.878], [2.094, 1.846, 26.982], [10.162, 5.506, 16.188], [6.185, 7.105, 26.555], [6.425, 5.402, 22.992], [6.374, 8.815, 23.147], [5.193, 7.113, 22.858], [7.951, 5.218, 21.509], [7.985, 7.378, 15.66], [3.524, 1.85, 25.451], [7.335, 1.856, 26.993], [7.657, 0.106, 25.176], [5.278, 3.734, 22.748], [7.332, 8.856, 26.988], [3.523, 5.352, 25.45], [5.347, 0.071, 22.9], [2.404, 7.1, 25.163], [8.775, 8.856, 25.469], [9.046, 8.827, 23.337], [9.118, 5.323, 23.346], [7.726, 4.184, 17.123], [4.931, 0.103, 24.969], [10.152, 1.847, 26.939], [10.183, 0.093, 24.984], [10.428, 7.078, 22.846], [7.839, 1.797, 21.653], [7.741, 0.079, 18.537], [5.656, 4.11, 15.364], [9.468, 10.442, 11.709], [1.372, 7.121, 21.277], [3.574, 8.56, 18.1], [2.282, 5.005, 16.459], [0.244, 8.172, 16.11], [9.581, 8.639, 12.257], [2.992, 4.497, 17.884], [6.745, 3.469, 21.383], [6.564, 6.709, 13.592], [2.836, 9.259, 19.516], [2.528, 1.614, 21.692], [1.099, 5.396, 23.052], [10.434, 0.197, 14.565], [7.218, 1.899, 15.688], [2.097, 2.111, 14.444], [1.416, 0.566, 16.834], [7.887, 9.1, 19.463], [7.224, 3.577, 15.644], [4.641, 5.114, 18.031], [9.355, 7.119, 18.226], [8.854, 10.488, 17.274], [9.598, 7.035, 16.57], [9.266, 3.605, 21.368], [2.491, 3.834, 12.436], [3.814, 9.676, 16.88], [8.008, 1.541, 19.468], [5.083, 7.772, 18.565], [0.762, 1.328, 15.495], [3.013, 2.103, 20.196], [3.762, 0.088, 21.678], [2.541, 7.366, 17.526], [6.422, 7.26, 21.184], [2.174, 5.054, 19.345], [3.014, 2.827, 17.771]]}, "structure_after_r2SCAN": {"cell_angstrom": [10.5, 10.5, 32.0], "elements": "Si O O O O O Si O O O O O Si Si O Si O O O Si O O O Si O Si Si Si O O Si Si O Si Si Si O O O Si Si O Si O O Si O O O O O Si O Si O O O O Si O Si O Si O O O O O O O O O O O O O O O Hf Hf O O O O O Hf Hf Hf Hf O O O O O O O Hf O Hf Hf O Hf O Hf Hf O O O O O Hf O O O O O O Hf O O O Hf O O Hf Hf O Hf O O Hf O Hf Hf O Hf O O O O O O Hf Hf Tc O O O Tc O O Tc Tc O O O Tc O O O O O O Tc O O O Tc O O O O O Tc O O O O O O", "tags": "110111110011111110000100100001110110001000001000001010101010001011100111111222121221212111212211212222212221112112122112121111122212212211122211111111111111111111111111111111111111", "positions_angstrom": [[10.158, 1.525, 11.565], [0.883, 8.544, 12.182], [5.498, 1.942, 7.576], [5.478, 8.176, 11.736], [9.172, 2.448, 12.428], [3.694, 7.732, 9.756], [2.569, 6.716, 9.242], [2.219, 0.419, 21.612], [8.62, 5.064, 6.477], [3.021, 6.167, 7.783], [3.665, 1.49, 12.346], [7.248, 3.645, 10.145], [4.904, 8.618, 10.301], [6.13, 3.164, 11.198], [4.385, 5.92, 12.444], [8.09, 7.623, 13.929], [6.616, 6.034, 11.006], [2.45, 4.68, 5.574], [6.457, 4.384, 7.806], [3.416, 8.642, 6.038], [3.221, 0.674, 7.216], [8.313, 5.779, 9.017], [1.993, 8.897, 6.834], [6.089, 3.212, 6.754], [9.218, 8.054, 10.596], [8.752, 9.887, 7.099], [2.376, 6.126, 6.268], [6.188, 8.374, 7.589], [5.011, 3.895, 5.751], [3.649, 1.736, 9.67], [3.551, 4.858, 11.528], [4.365, 1.07, 10.961], [9.232, 0.253, 5.799], [7.831, 5.148, 10.412], [8.405, 3.815, 12.748], [0.744, 7.982, 7.36], [3.233, 3.182, 7.569], [9.786, 8.64, 7.271], [1.156, 7.493, 8.904], [7.53, 5.58, 7.593], [8.826, 3.444, 6.378], [0.48, 1.343, 7.417], [0.002, 1.269, 5.857], [3.533, 9.895, 5.007], [2.61, 5.539, 10.378], [3.462, 3.5, 5.97], [7.404, 2.807, 5.906], [4.726, 8.61, 6.971], [8.807, 0.345, 8.418], [3.287, 2.171, 5.063], [9.453, 7.119, 13.147], [3.953, 1.818, 8.118], [1.132, 1.696, 12.151], [2.821, 0.724, 5.61], [4.714, 3.898, 10.917], [9.991, 2.781, 5.45], [5.9, 1.577, 11.042], [9.069, 2.975, 7.92], [5.8, 6.691, 12.24], [6.768, 6.92, 7.17], [9.789, 1.638, 8.477], [0.836, 6.633, 6.43], [2.408, 2.372, 12.842], [7.237, 9.408, 6.925], [4.27, 10.036, 10.622], [10.234, 1.903, 9.995], [8.658, 4.297, 14.28], [3.229, 7.18, 5.357], [1.272, 0.677, 5.096], [8.878, 4.926, 11.641], [6.786, 3.55, 12.647], [6.082, 8.611, 9.186], [5.305, 4.734, 21.369], [7.986, 5.45, 20.043], [9.872, 1.908, 23.733], [10.992, 5.415, 27.352], [2.935, 5.42, 27.391], [8.503, 3.672, 25.583], [8.661, 8.868, 22.002], [1.787, 0.165, 26.971], [8.192, 9.107, 13.258], [11.029, 3.664, 25.394], [2.936, 8.914, 27.391], [4.652, 8.75, 23.693], [5.736, 5.426, 27.332], [11.242, 0.152, 23.305], [4.367, 8.919, 25.856], [0.85, 3.69, 23.318], [3.369, 5.519, 21.94], [7.444, 0.13, 21.745], [5.738, 1.926, 27.334], [1.932, 8.995, 23.398], [11.029, 7.166, 25.395], [5.778, 7.171, 25.374], [9.966, 0.096, 21.826], [7.071, 1.898, 23.531], [9.62, 5.422, 25.879], [1.926, 1.857, 23.56], [9.619, 1.922, 25.878], [1.787, 7.167, 26.973], [8.505, 7.174, 25.583], [7.028, 0.174, 26.966], [5.736, 8.924, 27.33], [3.415, 8.87, 22.015], [1.788, 3.666, 26.973], [3.249, 0.166, 25.573], [5.776, 3.67, 25.378], [4.698, 7.221, 21.596], [2.539, 3.532, 21.985], [4.634, 5.448, 23.688], [7.029, 3.673, 26.966], [10.657, 2.806, 16.374], [9.852, 7.131, 21.812], [8.176, 5.424, 27.396], [4.49, 2.291, 23.483], [3.251, 3.67, 25.576], [10.992, 8.923, 27.35], [6.229, 6.117, 20.122], [6.698, 0.206, 18.68], [2.938, 1.916, 27.39], [10.761, 5.81, 15.839], [7.029, 7.174, 26.963], [7.274, 5.482, 23.399], [7.247, 8.853, 23.566], [6.039, 7.169, 23.257], [8.777, 5.27, 21.891], [8.368, 7.487, 15.528], [4.368, 1.919, 25.859], [8.179, 1.926, 27.401], [8.501, 0.176, 25.584], [6.121, 3.821, 23.159], [8.176, 8.925, 27.396], [4.367, 5.421, 25.858], [6.195, 0.086, 23.317], [3.248, 7.169, 25.571], [9.619, 8.925, 25.877], [9.914, 8.902, 23.733], [9.962, 5.385, 23.739], [8.304, 4.808, 17.121], [5.776, 0.172, 25.377], [10.996, 1.916, 27.347], [11.027, 0.163, 25.392], [11.266, 7.161, 23.247], [8.644, 1.852, 22.055], [8.347, 0.168, 19.0], [6.072, 4.426, 15.598], [9.648, 10.495, 11.68], [2.2, 7.204, 21.708], [4.309, 8.69, 18.469], [2.903, 5.169, 16.965], [0.59, 8.495, 15.602], [9.72, 8.683, 12.054], [3.659, 4.569, 18.329], [7.579, 3.542, 21.806], [6.736, 6.8, 13.564], [3.689, 9.388, 19.954], [3.328, 1.775, 22.101], [1.938, 5.439, 23.434], [10.45, 0.628, 14.718], [7.654, 2.3, 16.18], [2.266, 2.265, 14.463], [1.761, 0.612, 16.797], [8.729, 9.188, 19.864], [7.66, 3.941, 15.834], [5.34, 5.095, 18.445], [10.074, 7.453, 17.919], [9.183, 10.624, 17.547], [10.106, 7.297, 16.249], [10.098, 3.663, 21.761], [2.589, 3.925, 12.438], [4.548, 9.821, 17.267], [8.802, 1.611, 19.891], [5.78, 7.787, 18.857], [1.008, 1.559, 15.636], [4.059, 2.212, 20.669], [4.522, 0.19, 22.221], [3.161, 7.602, 17.918], [7.22, 7.347, 21.556], [2.932, 5.175, 19.823], [3.558, 2.906, 18.204]]}, "run_times": ["melt and quench of 2 cells with the learned potential PET-MAD, 64 runs (180 atoms): 2,883 to 8,793 s each on 4 vCPUs (AMD EPYC, Intel Xeon).", "r²SCAN relaxation, 114 runs (180 atoms): 167 to 1,161 s each on 16 vCPUs (AMD EPYC, Intel Xeon).", "HSE06 single point, 4 runs (180 atoms): 916 to 1,909 s each on 16 vCPUs (AMD EPYC, Intel Xeon).", "r²SCAN relaxation (180 atoms): 895 s on 16 vCPUs (AMD EPYC)."]}